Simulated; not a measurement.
{"formula": "SrAg2Al2", "space_group": "I4/mmm", "property": "plasma frequency and Fermi velocity", "method": {"name": "r²SCAN", "program": "The DFT code and BoltzTraP2 26.3.1", "known_error": "In our tests on 28 metals, its plasma frequencies missed the measured ones by 13% in the median and were mostly too high, most of all in the magnets Fe and FeSn, at 1.7 and 2.6 times the measured."}, "notes": ["BoltzTraP2 interpolated the bands from 399 irreducible k-points. The sums over the Fermi surface are at 300 K, without spin–orbit coupling. The plasma frequency is Drude's, unscreened. All electrons are taken to have one mean free path λ, which isn't calculated. Correlations that make electrons heavier are left out."], "caution": "The crystal's structure or ground state is in some doubt; see the notes after the results.", "values": {"plasma_frequency_eV": 5.62, "rms_fermi_velocity_1e5_m_per_s": 7.55, "resistivity_times_mean_free_path_1e-16_ohm_m2": 12.6, "lowest_plasma_frequency_eV": 5.34, "highest_plasma_frequency_eV": 6.16, "resistivity_times_mean_free_path_along_best_axis_1e-16_ohm_m2": 11.5, "resistivity_times_mean_free_path_along_worst_axis_1e-16_ohm_m2": 13.3}, "structure": {"cell": {"a": 4.657, "c": 10.282}, "sites": [["Sr", "2a", 0, 0, 0], ["Ag", "4d", 0, 0.5, 0.25], ["Al", "4e", 0, 0, 0.3716]], "relaxed_in": "r²SCAN", "starting_structure": "a calculated one from the Alexandria database"}, "ground_state": {"method": "r²SCAN", "program": "dft", "energy_above_hull_meV_per_atom": 58, "magnetic_order": "none"}, "notes_on_the_results": {"notes": ["The plasma frequency is 5.34 eV in the ab plane and 6.16 along c, with a root mean square of 5.62. On their own k-mesh, these sums have 0.47 states per eV and atom at the Fermi level.", "The resistivity times λ is 13.3 × 10⁻¹⁶ Ω m² in the ab plane and 11.5 along c, with a harmonic mean of 12.6.", "The remaining notes are on the crystal's structure and ground state.", "Another structure of this formula, one built by analogy with a form of SrAu₂Al₂, in space group P4/nmm, lies 12 meV per atom below the crystal."]}, "run_times": {"this_property": ["r²SCAN single point with band energies, 4 runs (5 atoms, 400 k-points): from 6 s (bands at 66 k-points) to 61 s (bands at 320 k-points) on 4 vCPUs, summing to 2.1 min.", "r²SCAN single point with band energies (5 atoms, 400 k-points, bands at 399 k-points): 8 s on 16 vCPUs (Intel Xeon).", "BoltzTraP2, band interpolation and Boltzmann transport, 3 runs (5 atoms, 4 bands): from 8 s (399 irreducible k-points) to 10 s (180 irreducible k-points) on 4 vCPUs (AMD EPYC), summing to 27 s.", "Together these used 12 vCPU-minutes."]}}